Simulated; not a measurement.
{"formula": "Ba3Sb2O", "space_group": "Pbam", "property": "point defect", "of": {"defect": "F on O's site"}, "method": {"name": "HSE06 supercell at one k-point, with the atoms held where r²SCAN+rVV10 left them after a search in PBEsol, and corrected for its size", "program": "VASP 6.6.1, with our DFT code for the band gap and the permittivities, and pydefect 0.10.1 for the correction"}, "notes": ["Charges from +1 to −1 were calculated, in a supercell of 48 atoms whose images lie 10.2 Å apart. There, at one mean-value k-point, away from Γ, VASP relaxed ten defect structures with PBEsol, and then, with r²SCAN+rVV10, the best at each charge that the defect held. A relaxation stops, often at its first step in the second functional, once it is predicted to gain under 4 meV more in the first or 8 meV in the second, and that gain is counted. One that runs out of steps may have up to 50 meV left. The size correction (after Kumagai and Oba) uses a static permittivity of 15.3 to 17.3 by axis.", "Only the nearest neighbours are listed, so longer bonds may be left out.", "The remaining notes are on the crystal's structure and ground state.", "Without spin–orbit coupling, a narrow gap in r²SCAN+rVV10 of a compound of Sb, Te, Hg or Tl can be too wide as well as too narrow."], "caution": "Some of these results are doubtful; see the notes after them.", "values": {"host_band_gap_eV": 0.95, "stable_charges": [1, 0], "further_charges_may_be_stable": true, "transition_levels": [{"charges": "+1/0", "above_valence_band_eV": null, "below_conduction_band_eV": null}]}, "structure": {"cell": {"a": 12.45, "b": 12.689, "c": 5.087}, "sites": [["Ba", "4g", 0.0289, 0.1734, 0], ["Ba", "4g", 0.1812, 0.5157, 0], ["Ba", "4h", 0.2445, 0.7391, 0.5], ["Sb", "4h", 0.0121, 0.3879, 0.5], ["Sb", "4h", 0.1121, 0.9785, 0.5], ["O", "4g", 0.2299, 0.1942, 0]], "relaxed_in": "r²SCAN+rVV10", "starting_structure": "a measured one from the Crystallography Open Database"}, "ground_state": {"method": "r²SCAN+rVV10", "program": "our DFT code", "energy_above_hull_meV_per_atom": 0, "magnetic_order": "none"}, "notes_on_the_results": {"notes": ["VASP then ran HSE06 on two of the defect's structures and on the perfect cell, with the atoms held. Those are the states that were stable in r²SCAN or might become so, and the hybrid hasn't tested any other charge. The valence-band top is the perfect cell's highest level, moved by r²SCAN's step from its k-point to the true top, and the gap of 1.0 eV is HSE06's by our DFT code. These values leave out spin–orbit coupling, which narrows the ground state's gap by 0.05 eV.", "A carrier is widely spread in the hybrid. In so small a cell its exchange with itself and the size correction then make its level too deep, so that isn't settled.", "As the Fermi level rises through the gap, the defect's charge goes from +1 to 0. (+1/0) isn't settled, and came out 0.83 eV above the valence-band top and 0.12 eV below the conduction-band bottom. No negative state was found to be stable in the gap (but no starting structure put a second electron into the first one's distortion).", "Counting from the valence-band top, the study from r²SCAN+rVV10's energies, in the same gap, has (+1/0) at 0.66 eV. That study's energy at a charge of 0 isn't plain r²SCAN's, whose self-interaction tends to spread a carrier. The trapped electron's energy is taken from its orbital, as calculated in the same structure without that carrier. Not all of that study's levels are settled.", "At a charge of +1, it has 4 Ba at 2.72 to 2.74 Å, where O had 4 Ba at 2.52 to 2.63 Å. At a charge of 0, with one unpaired electron and 59% of the atoms' spin on two Sb, it has 4 Ba at 2.72 to 2.74 Å, where O had 4 Ba at 2.52 to 2.63 Å.", "At a charge of 0 a carrier has a wide orbital, which in so small a cell gains up to 0.08 eV too much by exchange with itself, so it may be bound that much less.", "At a charge of −1 the extra electrons spread widely from each of the search's usual starting structures that settled in PBEsol, whose conduction band lies too low. So four distorted starting structures were relaxed again at a k-point where that band lies 0.12 eV higher. None gave a settled structure with those electrons localised in the gap. A DX centre isn't ruled out."], "on_the_method": {"known_error": "Twenty donors' levels were 0.13 eV from measured ones on average, but the eight deeper than 0.1 eV were 0.3 off and the worst 1.2."}}, "run_times": {"this_property": ["Our DFT code, r²SCAN single point (24 atoms, 12 k-points): 23 s on 4 vCPUs (AMD EPYC).", "Our DFT code, r²SCAN single point (24 atoms, 72 k-points): 17 s on 16 vCPUs (AMD EPYC).", "Our DFT code, r²SCAN single point with band energies, 4 runs (24 atoms, 32 k-points): from 22 s (bands at 34 k-points) to 46 s (bands at 67 k-points) on 16 vCPUs (AMD EPYC), summing to 1.9 min.", "Our DFT code, HSE06 single point with band energies (24 atoms, 8 k-points, bands at 4 k-points): 3.8 min on 32 vCPUs (AMD EPYC).", "Our DFT code, r²SCAN single point with band energies (24 atoms, 32 k-points, bands at 4 k-points): 16 s on 16 vCPUs (AMD EPYC).", "Our DFT code, r²SCAN DFPT Γ-point phonons, permittivity and Born charges with their ground state (24 atoms, 72 k-points, further k-points of its own for the field's response): 7.5 min on 16 vCPUs (AMD EPYC).", "pydefect, finite-size charge corrections, 20 runs: 2 to 5 s each on 4 vCPUs, summing to 60 s.", "Its runs, timed or not, include those on the perfect crystal, and the semilocal search for the defect's structures."]}}